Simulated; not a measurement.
{"formula": "Sc3Pd4Ag", "space_group": "R-3m", "property": "electric field gradients and quadrupole couplings", "method": {"name": "r²SCAN", "program": "our DFT code", "known_error": "In our tests on 74 crystals, 83 quadrupole couplings of various elements lay typically 10% from the measured ones, and within 25% four times in five, though small ones can be far off."}, "notes": ["The gradients are for atoms at rest. Vzz is the tensor's principal value of largest size. A coupling is the size of eQVzz/h, for the isotope's tabulated quadrupole moment Q (Stone, IAEA, INDC(NDS)-0833, 2021). A site's number counts its element's sites in the structure's order."], "caution": "Some of these results are doubtful; see the notes after them.", "values": {"sites": {"Sc1": {"Vzz_1e21_V_per_m2": 0.58, "asymmetry": 0.0, "Vzz_axis": "along c (towards a neighbouring Pd)", "isotope": "45Sc", "quadrupole_coupling_size_MHz": 3.07, "highest_NQR_line_MHz": 0.659}, "Sc2": {"Vzz_1e21_V_per_m2": 1.05, "asymmetry": 0.0, "Vzz_axis": "along c (towards a neighbouring Pd)", "isotope": "45Sc", "quadrupole_coupling_size_MHz": 5.6, "highest_NQR_line_MHz": 1.2}, "Pd1": {"Vzz_1e21_V_per_m2": 9.36, "asymmetry": 0.0, "isotope": "105Pd", "quadrupole_coupling_size_MHz": 149, "highest_NQR_line_MHz": 44.8}, "Pd2": {"Vzz_1e21_V_per_m2": -3.19, "asymmetry": 0.0, "isotope": "105Pd", "quadrupole_coupling_size_MHz": 50.9, "highest_NQR_line_MHz": 15.3}, "Ag": {"Vzz_1e21_V_per_m2": -0.87, "asymmetry": 0.0}}}, "structure": {"cell": {"a": 4.615, "c": 22.419}, "sites": [["Sc", "3a", 0, 0, 0], ["Sc", "6c", 0, 0, 0.2422], ["Pd", "6c", 0, 0, 0.1183], ["Pd", "6c", 0, 0, 0.3714], ["Ag", "3b", 0, 0, 0.5]], "relaxed_in": "r²SCAN", "starting_structure": "a calculated one from the Alexandria database"}, "ground_state": {"method": "r²SCAN", "program": "our DFT code", "energy_above_hull_meV_per_atom": 20, "magnetic_order": "none"}, "notes_on_the_results": {"notes": ["The gradient at Pd1 and Pd2 is what is left of large parts that cancel. In our repeats of gradients over 0.3 × 10²¹ V/m² that passed our other checks, our DFT code's and VASP's sizes differed by over a quarter at 3 of 36 sites of Pd and 12 of 55 of Pt.", "At Pd1, Pd2 and Ag, a coarser mesh of k-points may change the gradient by up to a quarter, or by 0.04 × 10²¹ V/m² where it is small."]}, "run_times": {"this_property": ["Our DFT code, r²SCAN single point with electric field gradients (8 atoms, 2,916 k-points): 15 s on 16 vCPUs (AMD EPYC).", "Our DFT code, r²SCAN single point with electric field gradients (8 atoms, 1,372 k-points): 23 s on 4 vCPUs (AMD EPYC).", "Together these used 5.5 vCPU-minutes."]}}